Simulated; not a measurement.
{"formula": "Tl3RhO6", "space_group": "R-3", "property": "relaxed structure and formation energy", "method": {"name": "r²SCAN", "program": "our DFT code", "known_error": "On oxides and halides in our tests, it missed measured formation enthalpies by 0.07 eV per atom and volumes by 1% on average. Its competing phases and elements may have used any of our builds. Put on one zero, their energies agreed within 0.13 meV per atom in nine of ten, but about one magnetic run in fifty ended in another state."}, "notes": ["A learned potential took the relaxation's first steps, and DFT finished it. No distortion of lower symmetry was looked for, except any that an order of spins or orbitals brings, so the crystal may be unstable against one.", "The values with spin–orbit coupling rest on a further run, with no atom moved. All the others leave it out. In our tests on six compounds, our DFT code and VASP differed by 0.01 eV per atom on average in the coupling's effect on the formation energy.", "The hull is built from a list of measured and predicted phases of these elements, in the same method. Most of those were relaxed by a learned potential and then loosely by DFT, which in a few left the potential's cell as it was.", "In our tests the cohesive energies of 22 transition metals missed by 0.4 eV per atom on average, and a compound carries its elements' errors in proportion.", "Without spin–orbit coupling, which lowers free atoms of Tl, Pb, Bi and Po, the cohesive energy is too high.", "A label such as Rh1 counts that element's sites, in the structure's order.", "The formation energy is relative to hcp Tl, fcc Rh and O₂ molecules.", "Our list of phases has no other structure of this formula, so none was compared."], "caution": "Some of these results are doubtful; see the notes after them.", "values": {"formation_energy_eV_per_atom": -0.858, "energy_above_hull_meV_per_atom": 0, "cohesive_energy_eV_per_atom": 3.73, "band_gap_eV": 0.0, "states_at_fermi_level_per_eV_per_atom": null, "unenhanced_sommerfeld_coefficient_mJ_per_K2_per_mol_of_atoms": null, "density_g_per_cm3": 9.7, "volume_Å3_per_atom": 13.9, "magnetic_order": "none", "formation_energy_with_spin_orbit_eV_per_atom": -0.829, "band_gap_with_spin_orbit_eV": 0.0, "states_at_fermi_level_with_spin_orbit_per_eV_per_atom": null, "dimensions_of_bonding": 3, "is_polar": false, "nearest_neighbours_Å": {"Rh–O": 2.0, "Tl–O": 2.25}, "neighbours": {"Tl": "6 O at 2.25 to 2.42 Å", "Rh1": "6 O at 2.00 Å [RhO₆ octahedron, angles 85 to 95°]", "Rh2": "6 O at 2.02 Å [RhO₆ octahedron, angles 83 to 97°]", "O1": "1 Rh at 2.02 Å and 3 Tl (1 at 2.26, 1 at 2.28 and 1 at 2.42 Å)", "O2": "1 Rh at 2.00 Å and 3 Tl (1 at 2.25, 1 at 2.29 and 1 at 2.34 Å)"}, "shortest_distances_of_other_pairs_Å": {"Tl–Rh": 3.28, "Tl–Tl": 3.41}, "lowest_mixture_of_other_formulas": [{"formula": "Tl8Rh8O27", "space_group": "P-4m2", "share_of_atoms": 0.537, "formation_energy_eV_per_atom": -0.907, "structure_is_by_analogy": true}, {"formula": "Tl2O3", "space_group": "Ia-3", "share_of_atoms": 0.375, "formation_energy_eV_per_atom": -0.783, "structure_is_from": "the Materials Project"}, {"formula": "Tl4O3", "space_group": "P2_1/m", "share_of_atoms": 0.087, "formation_energy_eV_per_atom": -0.727, "structure_is_from": "the Materials Project"}], "energy_above_that_mixture_meV_per_atom": -13}, "structure": {"cell": {"a": 9.273, "c": 11.202}, "sites": [["Tl", "18f", 0.041, 0.263, 0.2111], ["Rh", "3a", 0, 0, 0], ["Rh", "3b", 0, 0, 0.5], ["O", "18f", 0.0307, 0.2017, 0.4094], ["O", "18f", 0.0339, 0.1822, 0.8874]], "relaxed_in": "r²SCAN", "before_relaxation": {"source": "a calculated one from the Alexandria database", "space_group": "R-3", "cell": {"a": 9.425, "c": 11.409}, "sites": [["Tl", "18f", 0.0411, 0.2623, 0.2112], ["Rh", "3a", 0, 0, 0], ["Rh", "3b", 0, 0, 0.5], ["O", "18f", 0.0326, 0.2007, 0.4101], ["O", "18f", 0.0346, 0.1815, 0.8884]]}}, "notes_on_the_results": {"notes": ["Through its 6 O, Tl shares edges with 4 Tl and 2 Rh, and corners with 4 Tl (Tl–O–Tl 118 to 119°) and 2 Rh. Through its 6 O, each Rh shares edges with 6 Tl, and corners with 6 Tl.", "The relaxed crystal is itself among the listed phases, one from Alexandria.", "No lower state came from starting with parallel spins.", "It has no gap, as the valence and conduction bands overlap, by at least 0.05 eV.", "With spin–orbit coupling it has no gap, as the valence and conduction bands overlap by at least 0.04 eV. Without it there is none, as they overlap by at least 0.05 eV. The two overlaps come from different k-points, so a change in them needn't all be the coupling's.", "Its bands, in r²SCAN, touch or overlap only slightly, and that functional can close a real gap.", "No value is given for the states at the Fermi level or the Sommerfeld coefficient, since the states vary too steeply with energy there for an average to describe them."]}, "run_times": {"relaxation_and_ground_state": ["The learned potential PET-MAD, first guess at the structure, which DFT may not use (20 atoms): 9 s on 4 vCPUs (AMD EPYC).", "Our DFT code, r²SCAN single point, 2 runs (20 atoms): 5 s (81 k-points, light settings) and 18 s (32 k-points, spin-polarised) on 4 vCPUs.", "Our DFT code, r²SCAN single point, 3 runs (20 atoms): from 4 s (81 k-points, spin-polarised, light settings) to 16 s (324 k-points) on 16 vCPUs, summing to 27 s.", "Our DFT code, r²SCAN relaxation (20 atoms, 128 k-points, 6 steps): 39 s on 16 vCPUs (Intel Xeon).", "Our DFT code, r²SCAN single point with band energies, 3 runs (20 atoms, 196 k-points): from 10 s (bands at 29 k-points) to 28 s (bands at 469 k-points) on 16 vCPUs (AMD EPYC), summing to 49 s.", "Our DFT code, r²SCAN single point with density of states (20 atoms, 81 k-points, 648-point k-mesh for the density of states): 19 s on 16 vCPUs (Intel Xeon).", "Our DFT code, r²SCAN+SOC single point with density of states (20 atoms, 81 k-points, 648-point k-mesh for the density of states): 4.4 min on 16 vCPUs (Intel Xeon).", "Our DFT code, r²SCAN+SOC single point with band energies (20 atoms, 81 k-points, bands at 11 k-points): 10 s on 16 vCPUs (AMD EPYC).", "Together these used 1.8 vCPU-hours."]}}